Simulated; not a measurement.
{"formula": "Ga0.875Fe0.125P", "space_group": "F-43m", "property": "random alloy", "of": {"alloy": "Ga1-xFexP", "x": 0.125}, "method": {"name": "r²SCAN on a special quasirandom cell of 64 atoms, at 0 K and without the entropy of mixing; the gap is HSE06's without spin–orbit coupling, from that cell's highest filled level to its lowest empty one", "program": "The DFT code, and icet 4.0 for the arrangement", "known_error": "In our tests HSE06 closed several narrow gaps, of up to 0.3 eV, and an optical one of 0.75 eV. A zero can also be false where the real crystal has a lower symmetry."}, "notes": ["The gap is that of one small arrangement, whose outermost levels may lie on a few atoms, so it can differ in a larger cell.", "The cell's spins were started in the antiferromagnetic order that was found for FeP. No other start was tried, so a lower state may exist, and a real alloy's spins may be disordered. The mixing energy is taken from each end member's own lowest state, which for GaP has no moments.", "Without a U, r²SCAN's gap in a compound with moments on an open d shell can be several times too narrow, or missing.", "r²SCAN can choose the wrong magnetic order for an end member, or give one to a crystal that really has none.", "The cell holds only 4 Fe atoms, so it is a rough stand-in for a random alloy.", "The distances are means over each shared site's 4 nearest atoms.", "r²SCAN puts the magnetic metals Cr, Fe and Co too low in energy beside many of their compounds, so one that has been made can seem unstable, most of all where that element is among its competing phases. In our tests, the formation energies of CoSb, Co₂P, Zr₂Co, HfCo₂, FeGe, FeSi and Cr₃Si lay about 0.1 to 0.2 eV per atom above measured ones, but those of Pt's alloys with Cr or Fe (CrPt₃, FePt, FePt₃ and Fe₃Pt) lay about as far below."], "caution": "Some of these results are doubtful; see the notes after them.", "structure": {"cell": {"a": 5.444}, "sites": [[{"Ga": 0.875, "Fe": 0.125}, "4a", 0, 0, 0], ["P", "4c", 0.25, 0.25, 0.25]], "relaxed_in": "r²SCAN", "starting_structure": "one between the relaxed GaP and FeP, both begun in the structure of GaP, which is a measured one from the Crystallography Open Database"}, "values": {"band_gap_eV": 0.0, "mixing_energy_meV_per_atom": 22.6, "interaction_parameter_eV_per_shared_site": 0.414, "formation_energy_eV_per_atom": -0.428, "net_spin_moment_μB_per_atom": null, "mean_sizes_of_spin_moments_in_atomic_spheres_μB": {"Fe": 3.38}, "density_g_per_cm3": 4.07, "volume_Å3_per_atom": 20.17, "volume_above_vegards_law_percent": 1.8, "mean_nearest_neighbour_distances_Å": {"Ga–P": 2.36, "Fe–P": 2.33}}, "ground_state": {"method": "r²SCAN", "program": "dft", "energy_above_hull_meV_per_atom": 88}, "notes_on_the_results": {"notes": ["HSE06's gap comes out narrower than the semilocal one, so one of them is wrong.", "FeP relaxes far from this structure, into space group I-4m2, and the mixing energy and Vegard's law are taken from that form.", "By a learned potential, FeP would distort in this structure and gain 203 meV per atom. Its energy and volume leave that out, while the alloy's cell was free to distort, so the mixing energy may be too low, and the departure from Vegard's law may be the distortion's.", "Among measured and predicted phases the hull is of GaP (F-43m) and FeP (Pnma), and lies 65 meV per atom below those end members.", "The cell's net moment of 0.16 μB per atom doesn't count as a value, since it depends on how this one arrangement shares the atoms between the two directions of spin.", "The structure is the supercell's average, in GaP's symmetry, and the atoms lie up to 0.06 Å from its sites. A learned potential took the relaxation's first steps, and DFT finished it.", "The formation energy is relative to α-Ga, ferromagnetic bcc Fe and black P (measured enthalpies usually start from red P or else from white P, which lies higher)."]}, "run_times": {"this_property": ["r²SCAN single point, 2 runs (2 atoms): 5 s (1,024 k-points) and 6 s (6×6×6 k-mesh, spin-polarised) on 4 vCPUs (Intel Xeon).", "r²SCAN relaxation (2 atoms, 6×6×6 k-mesh, 4 steps): 5 s on 4 vCPUs (Intel Xeon).", "r²SCAN single point with band energies, 3 runs (2 atoms, 6×6×6 k-mesh): from 4 s (bands at 69 k-points) to 5 s (bands at 13 k-points) on 4 vCPUs (Intel Xeon), summing to 13 s.", "The learned potential PET-OMat, first guess at the structure, which DFT may not use (2 atoms): 13 s on 4 vCPUs (AMD EPYC).", "r²SCAN single point, 23 runs: from 3 s (2 atoms, 12×12×12 k-mesh, light settings) to 30 s (8 atoms, 600 k-points, spin-polarised) on 4 vCPUs (Intel Xeon), summing to 3.9 min.", "r²SCAN single point (64 atoms, 72 k-points, spin-polarised): 10 min on 16 vCPUs (Intel Xeon).", "r²SCAN relaxation, 11 runs: from 5 s (2 atoms, 11×11×11 k-mesh, 2 steps) to 40 s (4 atoms, 576 k-points, spin-polarised, 6 steps) on 4 vCPUs (Intel Xeon), summing to 2.9 min.", "r²SCAN relaxation, 5 runs (spin-polarised): from 13 s (4 atoms, 3,584 k-points, 5 steps) to 11 min (64 atoms, 36 k-points, 5 steps) on 16 vCPUs, summing to 12 min.", "r²SCAN single point with band energies, 3 runs (spin-polarised): from 10 s (4 atoms, 3,150 k-points, bands at 288 k-points) to 16 min (64 atoms, 72 k-points, bands at 106 k-points) on 16 vCPUs, summing to 20 min.", "The learned potential PET-OMat, relaxations of the shaken end members, with the choice of their supercell (64 atoms): 90 s on 4 vCPUs (Intel Xeon).", "icet and the learned potential PET-OMat, search for a special quasirandom structure, and its relaxation to start DFT from (64 atoms): 41 s on 4 vCPUs (Intel Xeon).", "HSE06 single point with band energies (64 atoms, 4 k-points, bands at 2 k-points, spin-polarised): 9.8 min on 32 vCPUs (Intel Xeon).", "HSE06 single point (64 atoms, 4 k-points, spin-polarised): 4.2 min on 32 vCPUs (Intel Xeon).", "Together these used 19 vCPU-hours.", "Its runs, timed or not, include those on its pure end members."]}}